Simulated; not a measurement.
{"formula": "SnSbF6", "space_group": "Fm-3m", "property": "Mössbauer parameters", "of": {"nucleus": "121Sb"}, "method": {"name": "r²SCAN", "program": "dft", "known_error": "In our tests its isomer shifts missed 16 measured ones by 0.5 mm/s on average, and its quadrupole couplings missed 83 measured ones of various elements, three of them Sb's, by 10% in the median."}, "notes": ["The parameters are for atoms at rest. Velocities are for the γ ray of 37.13 keV.", "The isomer shift is against InSb, from the density at the nucleus by a straight line that is fitted to the measured shifts of 16 sites. In our tests that line put InSb itself at +0.47 mm/s, and not at zero. How well it ranks similar crystals hasn't been tested.", "The values leave out spin–orbit coupling."], "caution": "The crystal's structure or ground state is in some doubt; see the notes after the results.", "structure": {"cell": {"a": 8.662}, "sites": [["Sn", "4a", 0, 0, 0], ["Sb", "4b", 0.5, 0.5, 0.5], ["F", "24e", 0.2479, 0, 0]], "relaxed_in": "r²SCAN", "starting_structure": "a calculated one from the Open Quantum Materials Database"}, "values": {"sites": {"Sb": {"isomer_shift_mm_per_s": -11.27, "quadrupole_coupling_mm_per_s": 0}}}, "ground_state": {"method": "r²SCAN", "program": "dft", "energy_above_hull_meV_per_atom": 205, "magnetic_order": "none"}, "notes_on_the_results": {"notes": ["By Löwdin's projections, Sb's valence shell holds 1.86 s and 1.34 p electrons. These counts move charge from anions to cations, so they compare only between sites with like neighbours, and to about 0.03 electron. In a few test crystals an s electron was worth about −19 mm/s of shift, and a p electron +1.", "The remaining notes are on the crystal's structure and ground state.", "In our runs, under 1% of the halogen-rich crystals that began from a measured structure were metals without moments. So the real crystal may distort, split its valences or take moments, and have a gap, though HSE06 seldom opened one in such a metal's own structure."]}, "run_times": {"this_property": ["r²SCAN single point with electric field gradients, 2 runs (8 atoms): 14 s (14×14×14 k-mesh) and 14 s (11×11×11 k-mesh) on 4 vCPUs.", "r²SCAN single point (8 atoms, 8×8×8 k-mesh): 17 s on 4 vCPUs (Intel Xeon).", "Together these used 3.0 vCPU-minutes."]}}